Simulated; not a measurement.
{"defect": "Ga in place of Al", "place": "4.9 Å into the amorphous Al₂O₃ from interface 2, the N face, (000-1), of GaN under Al₂O₃", "stack": "Al₂O₃ on GaN(0001)", "series": ["Ga on the Al site of amorphous Al₂O₃ in a stack of Al₂O₃ on GaN(0001), by its depth at interface 2, the N face, (000-1), of GaN under Al₂O₃"], "model": "The clean cell has 285 atoms and is 11.5 × 11.5 Å in the plane. It repeats 13 Å of GaN and 11 Å of amorphous Al₂O₃, with no vacuum. The cell is a periodic stack of 13 Å of GaN(0001), at its own r²SCAN lattice in the plane, and 11 Å of amorphous Al₂O₃, of about 3.2 g/cm³. The channel's two faces have 14 Ga–O, 12 N–Al, 3 N–H and 1 Ga–H bonds. The film has just enough oxygen to close every shell. The learned potentials NEP89 and PET-MAD melted the film and cooled it over about 110 ps, with restraints that kept the faces' chosen bonds, the layers and a small dipole, and hindered its crystallising. It was chosen from several such quenches for a clean gap and a weak field in the channel, in r²SCAN. r²SCAN made and undid 24 defects in it, to let it settle, and relaxed its atoms and its period. A real interface has many local structures, and this is only one model. The disorder of so small a cell leaves a built-in field of about 0.9 V/nm in the film, in HSE06, which shifts its levels with depth. The Al₂O₃ has partly ordered, following the crystal, with its O in five planes, so it is no true glass, though its band edges are taken as the glass's.", "method": "Plane-wave PAW DFT in our DFT code, with waves that fade out about a cutoff of 510 eV and end at 561, the one k-point (¼, ¼, ¼) and 0.01 eV of Gaussian smearing. The meta-GGA r²SCAN and the screened hybrid HSE06 each relaxed all the atoms, at a fixed lattice. The learned potential PET-MAD, which knows no charge, relaxed 48 starts near this site and proposed 12 forms. Rough neutral single points, and then the relaxed states' orbitals, suggested which charges could be stable with the Fermi level between about -0.9 and 4.5 eV on HSE06's scale below. No charge past ±4 was tried, nor past ±2 in a cell that differs from the clean one only by an O atom or an added H. r²SCAN relaxed the likeliest forms, and some that were built by rule, with the charge 0, −1, −2, −3 or −4. In each charge that it held, it also relaxed any new form among the lowest two that another learned potential found from those forms and 32 or more distortions. That search had two rounds, whose starts and forms are counted together, repeats included. The second had more and other distortions, and handed up to twice as many forms to r²SCAN. HSE06 relaxed the lowest of them and further starts, with the charge 0, −1 or −2. Each charge's lowest state was then solved again, in every functional, with a free spin and a search for lower electronic states. A charge counts only if it stays at the defect. Its periodic images are removed by this study's own solution of Komsa and Pasquarello's model, with a Gaussian charge and a fitted dipole between layers of calculated permittivity, lined up at the far atoms. As a check, HSE06 relaxed each state again in a cell of twice the area, without that search. A layer's band edges are calculated apart, in the same functional on a k-mesh, and lined up by the potential at its inner atoms. They are the bulk material's, and lack a thin layer's confinement, though a monolayer's are those of the lone sheet. A crystal's have r²SCAN's shift from spin–orbit coupling, which nothing else has, and a glass's lie in the tails of its bands. No energy has vibrations or temperature.", "known_errors": "Against 10 measured levels of dangling bonds at Si and SiC under SiO₂, HSE06 was 0.58 eV off on average (28% of the gap). That failed our check, as it did no better between like cases than predicting no change. On Si its +1/0 levels were on average 0.31 eV too low (28%), and its 0/−1 levels 0.13 eV too high (12%). On SiC those of a C adatom over a second-layer C, which may not be the measured centre, were 2.01 eV too high (62%). On the hollow site, which was tried afterwards, its +1/0 level was 0.43 eV too low (13%), and its 0/−1 level 0.92 eV too high (28%). Against 46 measured levels of main-group defects in bulk crystals, placed in the middle of such stacks' channels, HSE06 gave a value for 43, and was 0.13 eV off on average (7% of the gap). That missed our marks, but beat predicting no change between like cases. Against 24 measured levels of transition metals placed likewise, HSE06 was 0.18 eV off on average (13% of the gap). That passed our check. Against 9 measured levels in insulators, which are less surely assigned, HSE06 gave a value for 7, and was 0.54 eV off on average (8% of the insulator's calculated gap), mostly too low. That missed our marks, but beat predicting no change between like cases. Against 36 measured valence offsets at insulators, HSE06 was 0.73 eV off on average (36% of their size), mostly too low. That missed our marks, but beat predicting no change between like cases. HSE06's isotropic hyperfine couplings were a median of 22% from 9 measured ones. That missed our marks, but beat predicting no change between like cases. This stack's HSE06 barrier for holes from GaN into amorphous Al₂O₃, at its (0001) face, is 0.65 eV (60%) under the median of 5 laboratories' measurements, which span 1.4 eV. This stack's HSE06 barrier for holes from GaN into amorphous Al₂O₃, at its (000-1) face, is 0.56 eV (28%) under one laboratory's measurement. This stack's HSE06 barrier for electrons from GaN into amorphous Al₂O₃, at its (0001) face, is 0.40 eV (18%) under one laboratory's measurement. A 4×4 k-mesh moved r²SCAN's formation energies of seven defects by up to 0.03 eV (about 1%) in a stack on Si that is 12 Å wide, and a Si vacancy's by 0.18 eV (about 5%) in one of 11 Å. The search for forms had one round unless the method says two, and it can miss a lower one, above all in a glass. After one round, a harder search put some charge over 0.1 eV lower in r²SCAN in 18 of 70 random defects, by 0.55 eV on average (19% of those formation energies) and up to 1.3. After two, a third round did so in 8 of 50 others, by 0.47 eV on average (23% of those formation energies) and up to 1.0. A state with fewer than two unpaired electrons had our DFT code's light search for lower electronic states, and its standard one lowered none of 180 such states. In 139 defects, VASP's r²SCAN levels on the same structures differed by 0.02 eV on average (0.8% of the first layer's HSE06 gap).", "notes": ["In HSE06 these atoms have left their sites in the clean stack, by up to 2.3 Å: in charge −1 and −2, Ga286. The energies and levels of such a charge include that rearrangement.", "In charge −2 the atoms ended in different forms in HSE06 and r²SCAN, so part of their difference is one of structure.", "A cell of twice the area moves HSE06's energy of charge −2 by -0.47 eV, so the values aren't converged to better than that.", "The defect may have further levels in its own layer's wider gap, since a charge whose orbital lies in the bands of GaN can't be kept on it here.", "A level within about 1 eV of an edge of amorphous Al₂O₃ may be that of a carrier which the glass traps by itself, beside the defect.", "At a level outside the gap of GaN, one of the two charges would in time give its carrier to those bands. It stays at the defect here, since this thin cell's gap is wider or its own atoms hold it."], "conventions": "Edges, levels and orbitals count from each functional's own valence edge of GaN, where that layer comes nearest to the defect. A formation energy has the Fermi level there, and exchanges atoms with α-Ga and fcc Al. A solid element has its r²SCAN structure, a dense k-mesh, and no spin unless it's Cr, Mn, Fe, Co or Ni. A hybrid's energy for a metal is a doubtful zero, as the program often warned there of an unstable state, and its search lowered Co and Ni by 0.1 to 0.3 eV an atom. Atoms keep their numbers in the clean stack. The near atoms' places count from the defect's centre, with z across the layers. Each is at its periodic image nearest that, so a bond may cross the cell's edge. An IAO charge is an atom's charge in our DFT code's intrinsic atomic orbitals. A distortion includes any shift of whole layers against each other, which so small a cell can exaggerate.", "the_site_in_the_clean_stack_in_HSE06": {"atoms": [{"atom": "Al182", "bonds_angstrom": ["O 1.739", "O 1.740", "O 1.800", "O 1.814", "O 2.265"], "iao_charge": 1.34}]}, "band_edges_eV": {"HSE06": {"GaN": {"valence": 0.0, "conduction": 3.21}, "amorphous Al₂O₃": {"valence": -0.93, "conduction": 4.51}}, "HISS": {"GaN": {"valence": 0.0, "conduction": 4.06}, "amorphous Al₂O₃": {"valence": -1.2, "conduction": 5.31}}, "TASK": {"GaN": {"valence": 0.0, "conduction": 3.11}, "amorphous Al₂O₃": {"valence": -0.76, "conduction": 5.36}}, "r²SCAN": {"GaN": {"valence": 0.0, "conduction": 2.36}, "amorphous Al₂O₃": {"valence": -0.68, "conduction": 3.7}}, "G₀W₀ from HSE06, in the bulk crystal, on HSE06's scale, with no like correction to the defect's levels": {"known_error": "G₀W₀'s edges aren't shown to be better than the hybrids'. It has no vertex terms or vibrations, its gap of Si is 1.41 eV, or 26% over the 1.12 measured at room temperature, and a start from r²SCAN made seven crystals' gaps 6 to 15% narrower.", "GaN": {"valence": -0.8, "conduction": 3.11}}}, "lowest held charges as the Fermi level rises through the gap of GaN": {"HSE06": ["0"], "HISS": ["0"], "TASK": ["0"], "r²SCAN": ["0"]}, "charge_transition_levels": [{"charges": "0/−1", "eV": {"HSE06": 5.24, "HISS": 5.77, "TASK": 4.85, "r²SCAN": 4.51}, "against GaN": {"over the conduction edge": ["HSE06", "HISS", "TASK", "r²SCAN"]}, "in_HSE06": {"both_charges_can_be_the_lowest": false, "mass_weighted_distortion_angstrom_root_u": 20.7, "note": "The two charges differ in their bonds, so the distortion and any relaxation energy include that rebonding, which may have a barrier.", "from the edges of GaN, eV": {"over_valence": 5.24, "under_conduction": -2.03}, "from the edges of amorphous Al₂O₃, eV": {"over_valence": 6.17, "under_conduction": -0.74}, "at the fixed atoms of charge −1": {"vertical_level_eV": 1.62, "relaxation_energy_eV": 3.62}, "eV in a cell of twice the area": 5.13}}, {"charges": "0/−2", "eV": {"HSE06": 4.3, "HISS": 4.8, "TASK": 4.01, "r²SCAN": 3.63}, "against GaN": {"over the conduction edge": ["HSE06", "HISS", "TASK", "r²SCAN"]}, "in_HSE06": {"both_charges_can_be_the_lowest": true, "mass_weighted_distortion_angstrom_root_u": 20.7, "note": "The two charges differ in their bonds, so the distortion and any relaxation energy include that rebonding, which may have a barrier.", "from the edges of GaN, eV": {"over_valence": 4.3, "under_conduction": -1.09}, "from the edges of amorphous Al₂O₃, eV": {"over_valence": 5.23, "under_conduction": 0.2}, "eV in a cell of twice the area": 4.07}}, {"charges": "−1/−2", "eV": {"HSE06": 3.36, "HISS": 3.82, "TASK": 3.16, "r²SCAN": 2.76}, "against GaN": {"over the conduction edge": ["HSE06", "TASK", "r²SCAN"], "in the gap": ["HISS"]}, "in_HSE06": {"both_charges_can_be_the_lowest": false, "note": "The two charges differ in their bonds, so the distortion and any relaxation energy include that rebonding, which may have a barrier.", "from the edges of GaN, eV": {"over_valence": 3.36, "under_conduction": -0.15}, "from the edges of amorphous Al₂O₃, eV": {"over_valence": 4.29, "under_conduction": 1.14}, "at the fixed atoms of charge −2": {"vertical_level_eV": 1.9, "relaxation_energy_eV": 1.46}, "eV in a cell of twice the area": 3.0}}], "U = E(q+1) + E(q−1) − 2E(q), in eV, by q": {"−1": {"HSE06": -1.88, "HISS": -1.95, "TASK": -1.69, "r²SCAN": -1.75}}, "charge_states": [{"charge": "0", "formation_energy_eV": {"HSE06": 3.03, "HISS": 3.2, "r²SCAN": 3.09}, "in_HSE06": {"net_spin_moment_mu_B": 0, "atoms": [{"atom": "Ga286", "bonds_angstrom": {"O268": 1.789, "O227": 1.799, "O277": 1.88, "O258": 1.881}, "bond_angles_degrees": [82.1, 99.5, 99.7, 107.1, 124.2, 130.7], "iao_charge": 1.16}], "new_bonds_angstrom": {"O227–Ga286": 1.8, "O258–Ga286": 1.88, "O268–Ga286": 1.79, "O277–Ga286": 1.88}, "largest_move_of_a_host_atom_angstrom": {"within 5 Å": 0.19, "beyond": 0.19}, "included_correction_for_periodic_images_eV": 0.0, "near_atoms_angstrom": {"Ga286": [0.0, 0.0, 0.0], "O268": [-1.07, 1.42, -0.22], "O227": [0.9, -0.99, -1.2], "O277": [1.08, -0.28, 1.51], "O258": [-1.03, -1.35, 0.81], "O239": [2.12, 1.15, -0.51], "Al244": [0.37, -1.97, 1.71], "Al192": [2.29, 1.0, 1.37], "Al203": [-0.46, 2.91, 0.72], "Al252": [2.67, -0.48, -1.37], "O260": [1.19, 2.48, 1.44], "Al247": [-2.37, -2.15, 0.08], "Al253": [-2.07, 1.77, -1.73], "O261": [-0.54, 1.55, -2.81], "Al186": [0.69, -1.98, -2.64], "Al209": [1.86, 2.67, -1.34], "O233": [0.25, 3.36, -1.03]}}, "change of HSE06's formation energy in a cell of twice the area, eV": -0.01, "higher_forms_without_the_electronic_search": {"r²SCAN": [{"eV_higher": 1.47, "net_spin_moment_mu_B": 0, "new_bonds_angstrom": {"O155–Al228": 2.23, "O219–Ga286": 2.16, "O227–Al244": 1.81, "Al247–O266": 2.09, "O258–Ga286": 1.89, "O265–Ga286": 1.96, "O268–Ga286": 1.95, "O284–Ga286": 1.92}, "broken_bonds_angstrom": {"Al173–O265": 2.91, "O210–Al244": 2.76, "Al231–O284": 2.56, "Al244–O266": 2.75}}, {"eV_higher": 1.87, "net_spin_moment_mu_B": 0, "new_bonds_angstrom": {"O219–Ga286": 2.17, "O227–Al244": 1.79, "O258–Ga286": 1.82, "O268–Ga286": 1.84, "O277–Ga286": 1.93}, "broken_bonds_angstrom": {"O210–Al244": 2.72}}]}}, {"charge": "−1", "formation_energy_eV": {"HSE06": 8.27, "HISS": 8.97, "r²SCAN": 7.6}, "in_HSE06": {"net_spin_moment_mu_B": 1, "atoms": [{"atom": "Ga286", "bonds_angstrom": {"O258": 1.873, "O268": 1.894, "O284": 1.918, "Al257": 2.643}, "bond_angles_degrees": [82.2, 82.4, 104.2, 107.9, 110.3, 161.8], "iao_charge": 0.85}, {"atom": "O210", "bonds_angstrom": {"Al259": 1.692, "Al179": 1.733}, "bond_angles_degrees": [134.1], "iao_charge": -0.92, "iao_charge_in_the_clean_stack": -0.88}, {"atom": "Al244", "bonds_angstrom": {"O277": 1.679, "O258": 1.746, "O193": 1.764, "O227": 1.794}, "bond_angles_degrees": [101.2, 101.2, 101.5, 112.2, 112.9, 127.5], "iao_charge": 1.34, "iao_charge_in_the_clean_stack": 1.33}, {"atom": "Al231", "bonds_angstrom": {"O274": 1.78, "O171": 1.784, "O201": 1.787, "O212": 1.834}, "bond_angles_degrees": [90.0, 102.7, 103.9, 115.4, 118.4, 123.3], "iao_charge": 1.36, "iao_charge_in_the_clean_stack": 1.33}, {"atom": "O284", "bonds_angstrom": {"Al271": 1.809, "Al247": 1.813, "Ga286": 1.918}, "bond_angles_degrees": [91.6, 96.6, 128.5], "iao_charge": -0.86, "iao_charge_in_the_clean_stack": -0.93}, {"atom": "O266", "bonds_angstrom": {"Al236": 1.697, "Al240": 1.819, "Al247": 2.192}, "bond_angles_degrees": [81.2, 129.4, 149.0], "iao_charge": -0.89, "iao_charge_in_the_clean_stack": -0.89}], "new_bonds_angstrom": {"O155–Al228": 2.23, "O227–Al244": 1.79, "Al247–O266": 2.19, "Al257–Ga286": 2.64, "O258–Ga286": 1.87, "O268–Ga286": 1.89, "O284–Ga286": 1.92}, "broken_bonds_angstrom": {"O210–Al244": 2.91, "Al231–O284": 2.63, "Al244–O266": 2.78}, "largest_move_of_a_host_atom_angstrom": {"within 5 Å": 0.99, "beyond": 0.33}, "hirshfeld_spins": {"Ga286": 0.42, "Al257": 0.09, "O268": 0.09, "O219": 0.07}, "hyperfine_couplings_MHz": [{"atom": "Ga286", "isotope": "Ga-69", "isotropic": 4513.6, "principal_values": [4422.8, 4430.0, 4688.0]}, {"atom": "O268", "isotope": "O-17", "isotropic": -51.9, "principal_values": [-85.1, -35.5, -35.2]}, {"atom": "O219", "isotope": "O-17", "isotropic": -53.0, "principal_values": [-76.0, -41.5, -41.4]}, {"atom": "O265", "isotope": "O-17", "isotropic": -49.7, "principal_values": [-71.7, -38.8, -38.5]}], "localised_orbitals": [{"eV": 2.26, "spin": "up", "filling": 1.0, "share_on_the_near_atoms": 0.93, "largest_shares": {"Ga286": 0.39, "O219": 0.09, "O268": 0.09, "O265": 0.08}}, {"eV": 4.41, "spin": "down", "filling": 0.0, "share_on_the_near_atoms": 0.68, "largest_shares": {"Ga286": 0.3, "O268": 0.06, "O219": 0.06, "Al257": 0.06}}], "included_correction_for_periodic_images_eV": 0.13, "near_atoms_angstrom": {"O268": [-1.11, 1.37, -0.24], "O227": [0.95, -1.33, -0.86], "Al244": [0.75, -1.54, 0.91], "O258": [-0.97, -1.37, 1.09], "Ga286": [-2.08, 0.12, 0.8], "O277": [1.6, -0.39, 1.8], "O239": [2.16, 1.1, -0.49], "Al192": [2.3, 1.07, 1.37], "Al252": [2.58, -0.51, -1.29], "Al203": [-0.46, 2.82, 0.66], "O260": [1.17, 2.49, 1.42], "O284": [-2.88, -1.06, -0.49], "Al247": [-1.98, -2.48, 0.18], "Al253": [-2.04, 1.76, -1.76], "Al186": [0.65, -2.04, -2.45], "O261": [-0.56, 1.52, -2.87], "Al209": [1.85, 2.54, -1.38], "O233": [0.23, 3.27, -1.09], "Al271": [-2.42, -1.31, -2.22], "O193": [1.73, -2.98, 1.2], "O210": [-0.19, -1.78, 3.65], "Al179": [-1.14, -0.36, 3.95], "O266": [-0.57, -3.98, 0.95], "Al257": [-3.64, 2.21, 1.23], "Al240": [1.12, -4.64, 1.02], "Al236": [-1.93, -4.39, 1.88], "O171": [-3.97, -1.96, -2.75], "Al259": [-0.29, -3.39, 4.15], "O201": [-5.5, -0.18, -0.66], "Al231": [-5.22, -1.73, -1.49], "O212": [4.96, -1.74, -2.78], "O274": [-5.11, -3.21, -0.5]}}, "change of HSE06's formation energy in a cell of twice the area, eV": -0.12, "higher_forms_without_the_electronic_search": {"HSE06": [{"eV_higher": 0.15, "net_spin_moment_mu_B": 1, "new_bonds_angstrom": {"O155–Al213": 2.0, "Al179–O258": 1.92, "Al214–O238": 2.2, "Al224–O265": 2.02, "O227–Al244": 1.93, "O227–Al247": 1.86, "Al247–O266": 2.02, "Al248–O277": 1.98, "Al257–Ga286": 2.61, "O258–Ga286": 1.82, "O268–Ga286": 1.87, "O284–Ga286": 1.84}, "broken_bonds_angstrom": {"Al202–O265": 2.92, "O221–Al248": 2.47, "O227–Al252": 3.49, "Al231–O284": 3.15, "Al244–O266": 2.48, "Al247–O258": 2.56}}], "r²SCAN": [{"eV_higher": 0.05, "net_spin_moment_mu_B": 1, "new_bonds_angstrom": {"O155–Al213": 1.99, "Al179–O258": 1.92, "Al214–O238": 2.15, "Al224–O265": 2.04, "O227–Al244": 1.93, "O227–Al247": 1.86, "Al247–O266": 2.02, "Al248–O277": 1.97, "Al257–Ga286": 2.6, "O258–Ga286": 1.83, "O268–Ga286": 1.87, "O284–Ga286": 1.85}, "broken_bonds_angstrom": {"Al202–O265": 2.9, "O221–Al248": 2.48, "O227–Al252": 3.49, "Al231–O284": 3.15, "Al244–O266": 2.49, "Al247–O258": 2.55}}]}}, {"charge": "−2", "formation_energy_eV": {"HSE06": 11.63, "HISS": 12.8, "r²SCAN": 10.36}, "in_HSE06": {"net_spin_moment_mu_B": 0, "atoms": [{"atom": "Ga286", "bonds_angstrom": {"O258": 1.901, "O268": 1.973, "Al257": 2.442}, "bond_angles_degrees": [85.2, 102.2, 172.4], "iao_charge": 0.6}, {"atom": "O210", "bonds_angstrom": {"Al259": 1.693, "Al179": 1.734}, "bond_angles_degrees": [133.6], "iao_charge": -0.92, "iao_charge_in_the_clean_stack": -0.88}, {"atom": "Al244", "bonds_angstrom": {"O277": 1.682, "O258": 1.756, "O193": 1.779, "O227": 1.792}, "bond_angles_degrees": [100.7, 100.7, 102.3, 109.6, 111.4, 131.3], "iao_charge": 1.35, "iao_charge_in_the_clean_stack": 1.33}, {"atom": "O266", "bonds_angstrom": {"Al236": 1.679, "Al240": 1.767}, "bond_angles_degrees": [136.0], "iao_charge": -0.91, "iao_charge_in_the_clean_stack": -0.89}], "new_bonds_angstrom": {"O227–Al244": 1.79, "Al257–Ga286": 2.44, "O258–Ga286": 1.9, "O268–Ga286": 1.97}, "broken_bonds_angstrom": {"O210–Al244": 2.93, "Al244–O266": 2.76}, "largest_move_of_a_host_atom_angstrom": {"within 5 Å": 1.01, "beyond": 0.22}, "localised_orbitals": [{"eV": 2.53, "spin": "both", "filling": 1.0, "share_on_the_near_atoms": 0.93, "largest_shares": {"Ga286": 0.38, "O268": 0.1, "Al257": 0.09, "O219": 0.09}}], "included_correction_for_periodic_images_eV": 0.48, "near_atoms_angstrom": {"O268": [-1.08, 1.4, -0.28], "Al244": [0.69, -1.56, 0.84], "O227": [1.01, -1.34, -0.91], "O258": [-1.06, -1.38, 0.88], "O277": [1.4, -0.34, 1.76], "Ga286": [-2.11, 0.2, 0.91], "O239": [2.18, 1.1, -0.54], "Al192": [2.24, 1.05, 1.33], "Al203": [-0.47, 2.84, 0.64], "Al252": [2.63, -0.51, -1.31], "O260": [1.18, 2.5, 1.39], "Al253": [-2.02, 1.77, -1.76], "Al247": [-2.18, -2.43, 0.09], "Al186": [0.71, -2.05, -2.48], "O261": [-0.52, 1.53, -2.87], "Al209": [1.85, 2.57, -1.37], "O233": [0.24, 3.3, -1.12], "O193": [1.73, -2.96, 1.19], "O210": [-0.26, -1.78, 3.61], "Al179": [-1.22, -0.38, 3.97], "O266": [-0.51, -4.04, 1.02], "Al257": [-3.6, 2.11, 1.21], "Al240": [1.15, -4.64, 1.04], "Al236": [-1.91, -4.36, 1.89], "Al259": [-0.29, -3.39, 4.14]}}, "change of HSE06's formation energy in a cell of twice the area, eV": -0.47, "higher_forms_without_the_electronic_search": {"HSE06": [{"eV_higher": 0.08, "net_spin_moment_mu_B": 0, "new_bonds_angstrom": {"O155–Al213": 2.01, "Al179–O258": 2.02, "Al214–O238": 2.13, "Al224–O265": 1.92, "O227–Al244": 1.9, "O227–Al247": 1.88, "O235–Al280": 2.2, "Al247–O266": 2.12, "Al248–O277": 2.02, "Al257–Ga286": 2.38, "O258–Ga286": 1.91, "O265–Al283": 2.13, "O268–Ga286": 1.97, "O284–Ga286": 1.89}, "broken_bonds_angstrom": {"Al202–O265": 3.29, "O221–Al248": 2.47, "O227–Al252": 3.4, "Al231–O284": 3.07, "Al244–O266": 2.39}}], "r²SCAN": [{"eV_higher": 0.05, "net_spin_moment_mu_B": 0, "new_bonds_angstrom": {"O227–Al244": 1.8, "Al257–Ga286": 2.43, "O258–Ga286": 1.9, "O268–Ga286": 1.97}, "broken_bonds_angstrom": {"O210–Al244": 2.89, "Al244–O266": 2.74}}, {"eV_higher": 0.27, "net_spin_moment_mu_B": 0, "new_bonds_angstrom": {"Al179–Ga286": 2.55, "O227–Al244": 1.76, "O258–Ga286": 1.91, "O268–Ga286": 1.95, "O277–Ga286": 2.24}, "broken_bonds_angstrom": {"O210–Al244": 3.05, "Al244–O266": 2.75}}]}}], "to_add_to_HSE06's_formation_energies_eV": {"with Al from amorphous Al₂O₃ that is in equilibrium with the element O": -7.49}, "charges_tried_and_not_held": {"r²SCAN": {"−3": "an electron lay in the stack's own empty states, wholly or in part", "−4": "an electron lay in the stack's own empty states, wholly or in part"}}, "agreement_of_the_functionals": {"formation_energies_of_one_sign": "3 of 3"}, "run_times": ["r²SCAN relaxation in our DFT code, 17 runs (285 atoms): 92 to 1,087 s each on 16 vCPUs (AMD EPYC, AMD EPYC 9755, Intel Xeon).", "search of the defect's forms with the learned potential PET-MAD, 2 runs (285 atoms): 286 to 395 s each on 16 vCPUs (AMD EPYC).", "r²SCAN single point with a search for lower states in our DFT code, 5 runs (285 atoms): 141 to 509 s each on 16 vCPUs (AMD EPYC, AMD EPYC 9755, Intel Xeon).", "r²SCAN rough single points on the proposed forms in our DFT code, 2 runs (285 atoms): 101 to 119 s each on 16 vCPUs (AMD EPYC).", "relaxations with a learned potential, and not DFT, 6 runs (285 atoms): 8 to 21 s each on one shared H100.", "HSE06 relaxation in our DFT code, 4 runs (285 atoms): 342 to 1,144 s each on 16 vCPUs (AMD EPYC, Intel Xeon).", "HSE06 single point with a search for lower states in our DFT code (285 atoms): 611 s on 32 vCPUs (AMD EPYC).", "HSE06 relaxation in our DFT code, 2 runs (285 atoms): 390 to 838 s each on 32 vCPUs (AMD EPYC, AMD EPYC 9755).", "HSE06 single point with a search for lower states in our DFT code, 5 runs (285 atoms): 40 to 103 s each on one H100.", "HISS single point with a search for lower states in our DFT code, 3 runs (285 atoms): 54 to 59 s each on one H100.", "HISS single point with a search for lower states in our DFT code (285 atoms): 607 s on 32 vCPUs (AMD EPYC).", "TASK single point with a search for lower states in our DFT code, 3 runs (285 atoms): 13 to 21 s each on one H100.", "TASK single point with a search for lower states in our DFT code (285 atoms): 132 s on 16 vCPUs (AMD EPYC).", "r²SCAN relaxation in our DFT code (285 atoms): 18 s on one H100.", "HSE06 relaxation in our DFT code (570 atoms): 684 s on 60 vCPUs (Intel Xeon).", "HSE06 relaxation in our DFT code, 3 runs (570 atoms): 47 to 85 s each on one H100."]}